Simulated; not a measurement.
{"formula": "BaSr2SnCl8", "space_group": "Pmmm", "property": "relaxed structure and formation energy", "method": {"name": "r²SCAN+rVV10", "program": "dft"}, "notes": ["The values with spin–orbit coupling rest on a further run, with no atom moved. All the others leave it out.", "The hull is built from a list of measured and predicted phases of these elements, in the same method. Most of those were relaxed by a learned potential and then loosely by DFT, which in a few left the potential's cell as it was.", "A label such as Cl1 counts that element's sites, in the structure's order.", "The formation energy is relative to bcc Ba, fcc Sr (ferromagnetic in r²SCAN+rVV10, unlike the real metal; the moments lower that metal by about 8 meV per Sr atom), grey Sn and Cl₂ molecules.", "Our list of phases has no other structure of this formula, so none was compared.", "The gap of a halide in r²SCAN+rVV10 is typically 25 to 35% too narrow, by our tests."], "structure": {"cell": {"a": 4.986, "b": 7.024, "c": 9.854}, "sites": [["Ba", "1a", 0, 0, 0], ["Sr", "2t", 0.5, 0.5, 0.2565], ["Sn", "1c", 0, 0, 0.5], ["Cl", "2o", 0.5, 0.2621, 0], ["Cl", "2p", 0.5, 0.2441, 0.5], ["Cl", "4u", 0, 0.255, 0.2604]], "relaxed_in": "r²SCAN+rVV10", "before_relaxation": {"source": "a calculated one from the Alexandria database", "space_group": "P2/m", "cell": {"a": 6.783, "b": 9.106, "c": 6.85, "beta": 90.05}, "sites": [["Ba", "1a", 0, 0, 0], ["Sr", "2l", 0.5, 0.2565, 0.5], ["Sn", "1b", 0, 0.5, 0], ["Cl", "2m", 0.2921, 0, 0.658], ["Cl", "2n", 0.2816, 0.5, 0.679], ["Cl", "4o", 0.2204, 0.2653, 0.1754]]}}, "values": {"formation_energy_eV_per_atom": -2.497, "energy_above_hull_meV_per_atom": 35, "cohesive_energy_eV_per_atom": 4.17, "band_gap_eV": 4.03, "gap_is_direct": false, "least_direct_gap_eV": 4.12, "density_g_per_cm3": 3.44, "volume_Å3_per_atom": 28.76, "magnetic_order": "none", "formation_energy_with_spin_orbit_eV_per_atom": -2.494, "band_gap_with_spin_orbit_eV": 3.93, "least_direct_gap_with_spin_orbit_eV": 4.02, "dimensions_of_bonding": 3, "is_polar": false, "nearest_neighbours_Å": {"Sn–Cl": 2.96, "Sr–Cl": 3.0, "Ba–Cl": 3.1}, "neighbours": {"Ba": "8 Cl (4 at 3.10 and 4 at 3.13 Å) [BaCl₈ cube]", "Sr": "8 Cl (2 at 3.00 and 6 at 3.03 Å) [SrCl₈ cube]", "Sn": "8 Cl (4 at 2.96 and 4 at 3.03 Å) [SnCl₈ cube]", "Cl1": "2 Sr at 3.03 Å and 2 Ba at 3.10 Å", "Cl2": "2 Sr at 3.00 Å and 2 Sn at 3.03 Å", "Cl3": "1 Sn at 2.96 Å, 2 Sr at 3.03 Å and 1 Ba at 3.13 Å"}, "lowest_mixture_of_other_formulas": [{"formula": "Ba2SrCl6", "space_group": "P-62m", "share_of_atoms": 0.375, "formation_energy_eV_per_atom": -3.001, "structure_is_by_analogy": true}, {"formula": "SrSn2Cl6", "space_group": "Cc", "share_of_atoms": 0.375, "formation_energy_eV_per_atom": -1.795, "structure_is_from": "our own calculations"}, {"formula": "SrCl2", "space_group": "Pnma", "share_of_atoms": 0.25, "formation_energy_eV_per_atom": -2.932, "structure_is_by_analogy": true}], "energy_above_that_mixture_meV_per_atom": 35}, "notes_on_the_results": {"notes": ["DFT reaches this structure both by itself and after a learned potential has taken the relaxation's first steps. No distortion of lower symmetry was looked for, except any that an order of spins or orbitals brings, so the crystal may be unstable against one.", "The crystal's relaxation began in space group P2/m with 12 atoms in the primitive cell, and ended within 0.03 Å of the higher symmetry of space group Pmmm.", "Through its 8 Cl, Ba shares edges with 2 Ba, 8 Sr and 2 Sn. Through its 8 Cl, Sr shares edges with 4 Ba, 4 Sr and 4 Sn. Through its 8 Cl, Sn shares edges with 2 Ba, 8 Sr and 2 Sn.", "The SrCl₂ in the mixture lies 9 meV per atom below a measured form, which is in space group Fm-3m (COD 1541509).", "No moments survive from a start with parallel spins.", "The band gap is indirect, from the zone-boundary point k = (0.5, 0.5, 0) to the zone-boundary point k = (0, 0.5, 0). The least direct gap lies at the zone-boundary point k = (0, 0.5, 0.5). Here k is in the reciprocal axes of the conventional cell."], "on_the_method": {"known_error": "On compounds with a large volume per atom in our tests, it missed measured formation enthalpies by 0.06 eV per atom and volumes by 1.7% on average. Its competing phases and elements may have used any of our builds. Put on one zero, their energies agreed within 0.13 meV per atom in nine of ten, but about one magnetic run in fifty ended in another state."}}, "run_times": {"relaxation_and_ground_state": ["The learned potential PET-MAD, first guess at the structure, which DFT may not use (12 atoms): 21 s on 4 vCPUs (Intel Xeon).", "r²SCAN+rVV10 single point, 3 runs (12 atoms): from 12 s (16 k-points) to 24 s (36 k-points, spin-polarised) on 4 vCPUs (Intel Xeon), summing to 57 s.", "r²SCAN+rVV10 relaxation, 3 runs (12 atoms): from 8 s (36 k-points, 6 steps) to 19 s (16 k-points, 11 steps) on 16 vCPUs (Intel Xeon), summing to 40 s.", "r²SCAN+rVV10 relaxation (12 atoms, 16 k-points, 2 steps): 12 s on 4 vCPUs (Intel Xeon).", "r²SCAN+rVV10 single point with band energies, 2 runs (12 atoms, 36 k-points): 12 s (bands at 76 k-points) and 14 s (bands at 29 k-points) on 16 vCPUs (Intel Xeon).", "r²SCAN+rVV10+SOC single point with band energies (12 atoms, 16 k-points, bands at 13 k-points): 13 s on 16 vCPUs (Intel Xeon).", "Together these used 27 vCPU-minutes."]}}